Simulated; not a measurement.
{"formula": "KLiBaH4", "space_group": "Cmcm", "property": "band gap", "method": {"name": "HSE06, without phonons or spin–orbit coupling, but for the values that name the coupling", "program": "dft", "known_error": "In our tests on 150 semiconductors to which it gave 1 to 4 eV, HSE06 missed the measured gap by 0.3 eV on average, and was up to about 1 eV too narrow in ionic ones."}, "notes": ["HSE06's band edges were sought on its k-mesh, at points where the ground state's bands lie at or near their edges, and where its own levels pointed to a narrower gap. So a place that symmetry doesn't fix is usually taken from those bands, and is only rough.", "Coordinates of k are in the reciprocal axes of the conventional cell."], "values": {"band_gap_eV": 3.91, "gap_type": "indirect", "valence_top_at": "Γ", "conduction_bottom_at": "near k = (0.45, 0, 0.44)", "least_direct_gap_eV": 4.37, "least_direct_gap_at": "zone-boundary point k = (0, 1, 0)", "band_gap_with_spin_orbit_eV": 3.92}, "structure": {"cell": {"a": 5.65, "b": 14.051, "c": 5.612}, "sites": [["K", "4c", 0, 0.1085, 0.25], ["Li", "4c", 0, 0.7593, 0.25], ["Ba", "4c", 0, 0.3772, 0.25], ["H", "4c", 0, 0.575, 0.25], ["H", "4c", 0, 0.9057, 0.25], ["H", "8d", 0.25, 0.25, 0]], "relaxed_in": "r²SCAN", "starting_structure": "a calculated one from the Alexandria database"}, "ground_state": {"method": "r²SCAN", "program": "dft", "energy_above_hull_meV_per_atom": 34, "band_gap_eV": 3.43, "magnetic_order": "none"}, "notes_on_the_results": {"notes": ["The gap with spin–orbit coupling is HSE06's, plus the 0.01 eV that the coupling adds to the gap in r²SCAN on this structure."]}, "run_times": {"this_property": ["HSE06 single point with band energies (14 atoms, 32 k-points, bands at 7 k-points): 12 s on 16 vCPUs (Intel Xeon).", "r²SCAN+SOC single point with band energies (14 atoms, 48 k-points, with a search for the band edges over many further k-points): 9 s on 16 vCPUs (Intel Xeon).", "Together these used 5.6 vCPU-minutes.", "Of these, the runs added for a study of the band edges with spin–orbit coupling (methods run: r²SCAN+SOC) used 2.4 vCPU-minutes.", "A calculation may also rest on runs that weren't added for it."]}}